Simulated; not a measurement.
{"formula": "K2EuIO6", "space_group": "Fm-3m", "property": "electric field gradients and quadrupole couplings", "method": {"name": "r²SCAN", "program": "dft", "known_error": "In our tests on 74 crystals, none a known magnet or with a U, 83 quadrupole couplings lay typically 10% from the measured ones, but small ones can be far off, and in four salts with nearly degenerate d orbitals Fe's Mössbauer splittings were mostly 1.6 to 3 times too large."}, "notes": ["The gradients are for atoms at rest. Vzz is the tensor's principal value of largest size. A coupling is the size of eQVzz/h, for the isotope's tabulated quadrupole moment Q (Stone, IAEA, INDC(NDS)-0833, 2021).", "Spin–orbit coupling is left out, which can move the gradients at and beside Eu and I. In our tests it moved some heavy elements' by next to nothing, and Bi's in Bi₂Se₃ by over half.", "The gradients are those of the magnetic state, whose order, uneven filling of the orbitals or slight distortion can give a site a gradient or an asymmetry that the structure's symmetry forbids. Where it makes a site's atoms differ, the largest is given. An NQR line leaves out the hyperfine field of that order, which would split it.", "The remaining notes are on the crystal's structure and ground state.", "r²SCAN puts Eu's filled 4f levels too high, which narrows the gap of a compound of divalent Eu or closes it, and its volume can be 5% too small. It also binds trivalent Eu too weakly, by about 0.6 eV for each Eu atom beyond its usual error, in our test against measurement.", "Beside the open 4f shell of trivalent Ce, Eu or Yb, the gap in r²SCAN usually opens at the 4f levels, and was 4 to 8 times too narrow in our tests on five oxides.", "r²SCAN can choose the wrong magnetic order, or give one to a crystal that really has none."], "caution": "The crystal's structure or ground state is in some doubt; see the notes after the results.", "structure": {"cell": {"a": 8.326}, "sites": [["K", "8c", 0.25, 0.25, 0.25], ["Eu", "4a", 0, 0, 0], ["I", "4b", 0.5, 0.5, 0.5], ["O", "24e", 0.2741, 0, 0]], "relaxed_in": "r²SCAN", "starting_structure": "a guess, made by putting other elements into another crystal's structure, and relaxing or resizing it with learned potentials"}, "values": {"sites": {"K": {"Vzz_1e21_V_per_m2": 0.017, "asymmetry": 0.0, "isotope": "39K", "quadrupole_coupling_size_MHz": 0.025, "highest_NQR_line_MHz": 0.012}, "Eu": {"Vzz_1e21_V_per_m2": null}, "I": {"Vzz_1e21_V_per_m2": -0.166, "asymmetry": 0.0, "isotope": "127I", "quadrupole_coupling_size_MHz": 2.75, "highest_NQR_line_MHz": 0.826}, "O": {"Vzz_1e21_V_per_m2": 14.3, "asymmetry": 0.04, "Vzz_axis": "along ⟨100⟩ (towards a neighbouring I)", "isotope": "17O", "quadrupole_coupling_size_MHz": 8.88, "highest_NQR_line_MHz": 2.66}}}, "ground_state": {"method": "r²SCAN", "program": "dft", "energy_above_hull_meV_per_atom": 0, "magnetic_order": "ferromagnetic", "kind_of_order_is_decided_in_this_method": false}, "notes_on_the_results": {"notes": ["In 10²¹ V/m², Vzz comes out as −1.71 (asymmetry 0.00) at Eu. That isn't given as a value, since the f shell isn't half full, and this calculation can't be relied on for which of its orbitals are filled.", "Among the atoms of O, Vzz lies along 3 different directions.", "By Löwdin's projections, O's p orbital along the axis of Vzz holds 1.43 electrons, and the two across it 1.83 each on average. These counts move charge from anions to cations, so they compare only between sites with like neighbours, and to about 0.03 electron. In our tests such counts followed large changes of a gradient, but not always those of about 10%.", "The remaining notes are on the crystal's structure and ground state.", "Its Eu has a moment of about 6 μB, which marks it as trivalent, or nearly so. The real trivalent ion has no moment in its ground state, since its orbital moment, which is left out here, cancels its spin. r²SCAN also puts its one empty majority-spin 4f level at or just above the Fermi level, which closes any real gap or makes it far too narrow.", "The magnetic order is undecided, since the lowest states are too close to rank with confidence."]}, "run_times": {"this_property": ["r²SCAN single point with electric field gradients (10 atoms, 7×7×7 k-mesh, spin-polarised): 50 s on 4 vCPUs (Intel Xeon).", "r²SCAN single point (10 atoms, 7×7×7 k-mesh, spin-polarised): 56 s on 4 vCPUs (Intel Xeon).", "Together these used 7.1 vCPU-minutes."]}}